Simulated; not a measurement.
{"series": "Guests making the same hops into vacancies of amorphous Mo₂C, in which only the guest changes", "guest": "Nb", "host": "amorphous Mo₂C", "what": "One Nb atom on a site of Mo, hopping into a vacancy of that site's element beside it. A real glass needn't diffuse by vacancies, which can close up, above all when it's warm.", "method": "Plane-wave PAW DFT in our DFT code, in neutral cells at the host's own lattice, with a Gaussian smearing of 0.1 eV and no vibrational terms. r²SCAN relaxed the atoms to about 0.025 eV/Å, and ran climbing-image elastic bands to 0.06, at the one k-point (¼, ¼, ¼) and without the program's default test that a top has only one unstable direction. Its energies are single points with a search for lower electronic states, on a shifted 2×2×2 mesh, with a smooth cutoff centred on 510 eV, and are extrapolated to no smearing. PBEsol and RPBE have the same structures, scaled to the host's volume in that functional, with no relaxation or search of their own, so a very low barrier can come out negative. They start from r²SCAN's state, or for a foreign guest from V to Ni afresh, with a moment on it.", "search": "The learned potential PET-MAD-S 1.6 tried 24 random vacancies, each with up to three of its nearest like atoms. 24 stayed open at both ends of a hop with a barrier, and each took its easiest such hop. r²SCAN ran 12 of them for the host's own atom, and these are among those that it confirmed. So they aren't a fair sample of all its sites, and probably favour that atom over a guest. A guest starts from that atom's band. The potential also relaxed three bowed paths for it, and r²SCAN ran the lowest that went another way, if that was about as low. Other neighbours' hops, and the vacancy's way back round the guest, weren't tried.", "definitions": "The substitution energy is that of exchanging a host atom for the guest, with both elements as reservoirs. It and the binding count from any lower state to which the host relaxed once its atom was put back (host_settled_by_eV). A vacancy's formation energy is against its own element too. The binding is positive where the guest makes the vacancy cheaper to form. The barrier is the path's top over its start. The activation over the host's own atom is the guest's barrier, less that atom's on the same hop and less the binding. An element's reference is its crystal, relaxed in each functional: body-centred cubic Nb; body-centred cubic Mo. A rate is (kT/h) exp(−barrier/kT), with that prefactor assumed, for a guest that is already at the start. It ignores the hop back, and so is no rate of diffusion. Neighbours lie within 0.45 Å of the sum of the two covalent radii. Charges and volumes are Bader's, and are null where the program warned of unstable basins at or beside the guest, and for Be, whose charges proved erratic. Moments are Hirshfeld's, and in a host that is otherwise no magnet a small one on the cell alone may be an artefact. atoms_near lists those within 3.6 Å of the guest, by their x, y and z from it in Å. band is at the one k-point, and gives each image's distance of the guest from its start in Å, and its energy in eV. Of the other bands, an unfinished one was usually stopped as too high, so its top is no saddle, and one to no well ends under 0.05 eV below its top. band's_warnings are the program's own codes. estimated_change_at_a_relaxed_volume_eV comes from the pressures and the bulk modulus, and isn't included in any value.", "lab_check": "This sort of host hasn't been checked. In metallic glasses, changes between guests in the main method's mean activation over the host's own atom missed those in measured activation energies of diffusion by 105% of their size.", "known_errors": "Sites differ, and one guest's barriers in one host scatter by a median 60% of their mean. A missed path leaves a barrier too high. Twice as many bowed paths from another seed moved 48 barriers by a mean of 0.000 eV (0.0% of their mean size). Going from the one k-point to the mesh moved 1309 barriers of voids and vacancies by a mean of 0.05 eV (5% of their mean size), and a 3×3×3 mesh then moved 16 voids' barriers by a mean of 0.02 eV (1% of their mean size). VASP's r²SCAN, on the same structures, differed from 23 barriers by a mean of 0.005 eV (0.5% of their mean size). The test of a top's order left 13 voids' barriers unchanged, 12 of them in metallic glasses. Three more, in trial cells of nitrides, gave no comparison, as the repeat found a lower start. No larger cell was tried.", "the_host": {"cells": "3 periodic cells with no surface, chosen from four or five for a low energy and no strong Bragg peak, though so small a cell can be partly ordered or demixed. Learned potentials quenched them from the melt (NEP89, under 1 GPa, at about 40 and 200 K/ps). The learned PET-MAD-S 1.6 annealed each briefly and kept whichever of 470 or more local disturbances, swaps of unlike atoms among them, lowered it, and r²SCAN relaxed it to about zero stress. Such a glass can still settle further, and a deposited film can be more porous, less pure or crystalline.", "atoms_in_a_cell": {"C": 36, "Mo": 72}, "in_r²SCAN_without_spin": {"density_g_cm3": 9.02, "one_cell's_rough_bulk_modulus_GPa": 280, "states_at_the_Fermi_level_per_eV_and_atom": 0.53, "mean_Bader_charges_e": {"C": -1.48, "Mo": 0.74}}}, "over_the_hops": {"on_Mo_sites": {"substitution_energy_eV": {"count": 4, "mean": {"r²SCAN": -0.48, "PBEsol": -0.39, "RPBE": -0.4}, "r²SCAN's_range": [-0.65, -0.28], "r²SCAN's_standard_error": 0.08, "methods'_agreement_beyond_0.05_eV": {"on_each_member's_sign": {"agree": 4, "disagree": 0}, "on_each_pair's_order": {"agree": 6, "disagree": 0}}}, "binding_to_the_vacancy_eV": {"count": 3, "mean": {"r²SCAN": 0.13, "PBEsol": 0.12, "RPBE": 0.1}, "r²SCAN's_range": [0.1, 0.14], "r²SCAN's_standard_error": 0.01, "methods'_agreement_beyond_0.05_eV": {"on_each_member's_sign": {"agree": 3, "disagree": 0}, "on_each_pair's_order": {"agree": 0, "disagree": 0, "too_close_to_tell": 3}}}, "barrier_eV": {"count": 3, "mean": {"r²SCAN": 0.82, "PBEsol": 0.7, "RPBE": 0.74}, "r²SCAN's_range": [0.3, 1.09], "r²SCAN's_standard_error": 0.26, "methods'_agreement_beyond_0.05_eV": {"on_each_member's_sign": {"agree": 3, "disagree": 0}, "on_each_pair's_order": {"agree": 2, "disagree": 0, "too_close_to_tell": 1}}}, "activation_over_the_host's_own_atom_eV": {"count": 3, "mean": {"r²SCAN": -0.36, "PBEsol": -0.41, "RPBE": -0.34}, "r²SCAN's_range": [-0.69, 0.2], "r²SCAN's_standard_error": 0.28, "methods'_agreement_beyond_0.05_eV": {"on_each_member's_sign": {"agree": 3, "disagree": 0}, "on_each_pair's_order": {"agree": 2, "disagree": 0, "too_close_to_tell": 1}}}}}, "hops": [{"hop": 1, "cell": 1, "between_sites_of": "Mo", "no_barrier": "From both sites the guest relaxed to within 1 Å of one place, so it makes no hop between them.", "no_binding": "The guest's places with and without the vacancy are 1.4 Å apart, so the difference between two sites might count as binding.", "doubts": ["At the start, the guest lies over 1 Å from its place in the hop of the host's own atom."], "substitution_energy_eV": {"r²SCAN": -0.28, "PBEsol": -0.2, "RPBE": -0.22}, "barrier_of_the_host's_own_atom_eV": {"r²SCAN": 0.32, "PBEsol": 0.25, "RPBE": 0.34}, "vacancy's_formation_energy_with_no_guest_eV": {"r²SCAN": 1.56, "PBEsol": 1.97, "RPBE": 1.5}, "in_r²SCAN": {"with_no_vacancy": {"distance_from_the_site_Å": 0.0, "neighbours": {"C": {"count": 2, "shortest_Å": 2.26, "mean_Å": 2.29}, "Mo": {"count": 10, "shortest_Å": 2.66, "mean_Å": 2.89}}, "charge_e": 0.9, "volume_Å³": 13.9, "moment_μB": 0.0}, "at_the_start": {"neighbours": {"C": {"count": 3, "shortest_Å": 2.14, "mean_Å": 2.3}, "Mo": {"count": 10, "shortest_Å": 2.68, "mean_Å": 3.15}}, "charge_e": 1.25, "volume_Å³": 14.9, "moment_μB": 0.0}}}, {"hop": 2, "cell": 1, "between_sites_of": "Mo", "barrier_eV": {"r²SCAN": 1.07, "PBEsol": 1.04, "RPBE": 1.08}, "end_over_start_eV": {"r²SCAN": -0.36, "PBEsol": -0.42, "RPBE": -0.33}, "substitution_energy_eV": {"r²SCAN": -0.65, "PBEsol": -0.54, "RPBE": -0.57}, "binding_to_the_vacancy_eV": {"r²SCAN": 0.1, "PBEsol": 0.12, "RPBE": 0.07}, "activation_over_the_host's_own_atom_eV": {"r²SCAN": -0.61, "PBEsol": -0.64, "RPBE": -0.55}, "barrier_of_the_host's_own_atom_eV": {"r²SCAN": 1.57, "PBEsol": 1.57, "RPBE": 1.57}, "vacancy's_formation_energy_with_no_guest_eV": {"r²SCAN": 2.3, "PBEsol": 2.8, "RPBE": 2.22}, "log10_of_the_hop's_rate_per_s": {"100 °C": {"r²SCAN": -1.5, "PBEsol": -1.2, "RPBE": -1.7, "spread": 0.5}, "400 °C": {"r²SCAN": 5.2, "PBEsol": 5.3, "RPBE": 5.1, "spread": 0.2}}, "in_r²SCAN": {"with_no_vacancy": {"distance_from_the_site_Å": 0.0, "neighbours": {"C": {"count": 4, "shortest_Å": 2.17, "mean_Å": 2.25}, "Mo": {"count": 12, "shortest_Å": 2.74, "mean_Å": 3.01}}, "charge_e": 1.29, "volume_Å³": 12.3, "moment_μB": 0.0}, "at_the_start": {"neighbours": {"C": {"count": 4, "shortest_Å": 2.22, "mean_Å": 2.29}, "Mo": {"count": 11, "shortest_Å": 2.81, "mean_Å": 3.05}}, "charge_e": 1.36, "volume_Å³": 13.5, "moment_μB": 0.0, "atoms_near": "C -1.05 -0.17 1.94; C 1.79 -0.45 1.25; C -1.56 1.49 -0.58; C -0.43 -0.96 -2.25; Mo -0.78 -2.57 -0.82; Mo -1.31 2.08 1.44; Mo -2.27 -0.17 -1.80; Mo 2.87 0.33 -0.39; Mo 1.43 2.54 0.51; Mo -2.88 -0.17 0.79; Mo 1.81 -2.44 0.06; Mo 0.67 -1.67 2.58; Mo 0.59 1.05 2.94; Mo 1.63 -1.38 -2.45; C 0.05 -3.24 1.13; C 2.41 2.19 -1.25; Mo -1.84 -2.39 1.86"}, "at_the_top": {"neighbours": {"C": {"count": 4, "shortest_Å": 2.1, "mean_Å": 2.39}, "Mo": {"count": 11, "shortest_Å": 2.8, "mean_Å": 3.2}}, "charge_e": 1.44, "volume_Å³": 14.5, "moment_μB": 0.0, "atoms_near": "C -1.84 0.94 0.34; C -0.75 -1.65 -1.33; C 2.01 1.48 -0.23; C 1.40 -0.99 2.12; Mo 2.72 -0.32 0.61; Mo 1.27 2.03 1.59; Mo 1.44 -1.98 -1.52; Mo -2.64 -0.85 -0.80; Mo -1.35 1.28 2.41; Mo -1.05 -3.05 0.26; C -0.65 1.20 -2.99; Mo -0.88 -0.84 -3.21; C -1.26 -0.86 3.10; Mo 1.56 -2.90 1.07; Mo -1.24 3.27 0.17; Mo -2.39 1.70 -1.99; Mo -2.96 -0.74 1.82"}, "moving_most_across_the_top": "the guest", "at_the_end": {"neighbours": {"C": {"count": 4, "shortest_Å": 2.14, "mean_Å": 2.24}, "Mo": {"count": 12, "shortest_Å": 2.93, "mean_Å": 3.11}}, "charge_e": 1.49, "volume_Å³": 13.4, "moment_μB": 0.0}, "jump_Å": 2.42, "neighbours_left_behind": 8, "other_atoms_that_moved_over_1_Å": [], "band": [[0.0, 0.0], [0.2, 0.17], [0.6, 0.81], [1.2], [1.6, 0.78], [2.0, 0.02], [2.3, -0.29], [2.4, -0.31]], "moved_with_spin": false, "rise_in_the_cell's_pressure_from_start_to_top_GPa": -0.52, "estimated_change_at_a_relaxed_volume_eV": {"barrier": 0.0}}}, {"hop": 3, "cell": 2, "between_sites_of": "Mo", "barrier_eV": {"r²SCAN": 0.3, "PBEsol": 0.12, "RPBE": 0.26}, "end_over_start_eV": {"r²SCAN": -1.7, "PBEsol": -1.84, "RPBE": -1.67}, "substitution_energy_eV": {"r²SCAN": -0.45, "PBEsol": -0.36, "RPBE": -0.36}, "binding_to_the_vacancy_eV": {"r²SCAN": 0.14, "PBEsol": 0.13, "RPBE": 0.11}, "activation_over_the_host's_own_atom_eV": {"r²SCAN": -0.69, "PBEsol": -0.69, "RPBE": -0.63}, "barrier_of_the_host's_own_atom_eV": {"r²SCAN": 0.85, "PBEsol": 0.68, "RPBE": 0.78}, "vacancy's_formation_energy_with_no_guest_eV": {"r²SCAN": 2.46, "PBEsol": 2.88, "RPBE": 2.36}, "log10_of_the_hop's_rate_per_s": {"100 °C": {"r²SCAN": 8.8, "PBEsol": 11.3, "RPBE": 9.4, "spread": 2.5}, "400 °C": {"r²SCAN": 10.9, "PBEsol": 12.2, "RPBE": 11.2, "spread": 1.3}}, "in_r²SCAN": {"with_no_vacancy": {"distance_from_the_site_Å": 0.2, "neighbours": {"C": {"count": 2, "shortest_Å": 2.19, "mean_Å": 2.29}, "Mo": {"count": 11, "shortest_Å": 2.6, "mean_Å": 2.95}}, "charge_e": 1.02, "volume_Å³": 13.6, "moment_μB": 0.0}, "at_the_start": {"neighbours": {"C": {"count": 3, "shortest_Å": 2.22, "mean_Å": 2.4}, "Mo": {"count": 9, "shortest_Å": 2.59, "mean_Å": 2.9}}, "charge_e": 1.07, "volume_Å³": 15.0, "moment_μB": 0.0, "atoms_near": "C 2.20 0.16 0.25; C -0.43 -0.06 2.40; C 0.15 0.74 -2.44; Mo -2.46 -0.26 0.78; Mo -0.11 2.44 -1.22; Mo 1.99 -2.04 -0.08; Mo 1.60 -0.74 2.25; Mo 2.01 -0.27 -2.08; Mo 1.61 1.97 1.48; Mo -1.97 0.29 -2.19; Mo -1.07 -2.14 1.97; Mo -0.98 2.05 2.14; C -3.04 -1.06 -1.00; C 0.14 3.31 0.79"}, "at_the_top": {"neighbours": {"C": {"count": 2, "shortest_Å": 2.41, "mean_Å": 2.57}, "Mo": {"count": 10, "shortest_Å": 2.56, "mean_Å": 3.04}}, "charge_e": 1.01, "volume_Å³": 15.9, "moment_μB": 0.0}, "moving_most_across_the_top": "the guest", "at_the_end": {"neighbours": {"C": {"count": 3, "shortest_Å": 2.15, "mean_Å": 2.2}, "Mo": {"count": 12, "shortest_Å": 2.82, "mean_Å": 3.09}}, "charge_e": 1.3, "volume_Å³": 14.5, "moment_μB": 0.0}, "jump_Å": 2.57, "neighbours_left_behind": 7, "other_atoms_that_moved_over_1_Å": [], "band": [[0.0, 0.0], [0.1, 0.05], [0.5, 0.19], [0.9, 0.2], [1.1, 0.3], [1.6, 0.06], [2.2, -1.09], [2.5, -1.49], [2.6, -1.62]], "moved_with_spin": false, "rise_in_the_cell's_pressure_from_start_to_top_GPa": -0.93, "estimated_change_at_a_relaxed_volume_eV": {"barrier": -0.02}}}, {"hop": 4, "cell": 3, "between_sites_of": "Mo", "barrier_eV": {"r²SCAN": 1.09, "PBEsol": 0.94, "RPBE": 0.89}, "end_over_start_eV": {"r²SCAN": 0.1, "PBEsol": -0.08, "RPBE": 0.06}, "substitution_energy_eV": {"r²SCAN": -0.55, "PBEsol": -0.44, "RPBE": -0.45}, "binding_to_the_vacancy_eV": {"r²SCAN": 0.14, "PBEsol": 0.13, "RPBE": 0.13}, "activation_over_the_host's_own_atom_eV": {"r²SCAN": 0.2, "PBEsol": 0.11, "RPBE": 0.15}, "barrier_of_the_host's_own_atom_eV": {"r²SCAN": 0.75, "PBEsol": 0.71, "RPBE": 0.61}, "vacancy's_formation_energy_with_no_guest_eV": {"r²SCAN": 1.33, "PBEsol": 1.71, "RPBE": 1.27}, "log10_of_the_hop's_rate_per_s": {"100 °C": {"r²SCAN": -1.9, "PBEsol": 0.2, "RPBE": 0.9, "spread": 2.8}, "400 °C": {"r²SCAN": 5.0, "PBEsol": 6.1, "RPBE": 6.5, "spread": 1.5}}, "in_r²SCAN": {"with_no_vacancy": {"distance_from_the_site_Å": 0.0, "neighbours": {"C": {"count": 3, "shortest_Å": 2.23, "mean_Å": 2.35}, "Mo": {"count": 11, "shortest_Å": 2.58, "mean_Å": 2.92}}, "charge_e": 0.98, "volume_Å³": 13.1, "moment_μB": 0.0}, "at_the_start": {"neighbours": {"C": {"count": 3, "shortest_Å": 2.19, "mean_Å": 2.33}, "Mo": {"count": 10, "shortest_Å": 2.58, "mean_Å": 2.97}}, "charge_e": 1.08, "volume_Å³": 14.0, "moment_μB": 0.0, "atoms_near": "C 1.02 1.94 0.00; C -1.06 0.27 2.01; C 1.82 -1.13 -1.33; Mo 1.24 -2.19 0.54; Mo -0.74 2.11 -1.48; Mo -2.68 0.17 0.57; Mo 2.69 0.43 -0.40; Mo -1.63 -0.34 -2.47; Mo -1.14 -1.78 2.16; Mo -1.79 -2.47 -0.63; Mo 1.32 0.26 -2.95; Mo 0.47 -2.37 -2.21; Mo -1.07 2.34 2.04"}, "at_the_top": {"neighbours": {"C": {"count": 2, "shortest_Å": 2.05, "mean_Å": 2.1}, "Mo": {"count": 10, "shortest_Å": 2.6, "mean_Å": 3.03}}, "charge_e": 1.08, "volume_Å³": 15.3, "moment_μB": 0.0, "atoms_near": "C -1.72 0.00 1.11; C 0.68 1.65 -1.19; Mo 0.54 -2.41 -0.81; Mo 2.19 0.03 -1.56; Mo -1.60 2.13 1.08; Mo -1.62 -2.11 1.08; Mo 2.02 2.22 0.37; Mo -2.99 -0.09 -0.55; Mo -0.71 0.22 3.06; Mo -1.10 1.67 -2.51; C 1.46 -1.55 -2.60; Mo 0.86 -2.09 2.55; Mo 3.02 -1.49 0.59; C 0.07 -3.34 1.05; C 3.47 0.56 0.19"}, "moving_most_across_the_top": "the guest", "at_the_end": {"neighbours": {"C": {"count": 4, "shortest_Å": 2.32, "mean_Å": 2.42}, "Mo": {"count": 10, "shortest_Å": 2.67, "mean_Å": 2.94}}, "charge_e": 1.09, "volume_Å³": 13.7, "moment_μB": 0.0}, "jump_Å": 2.44, "neighbours_left_behind": 7, "other_atoms_that_moved_over_1_Å": [], "band": [[0.0, 0.0], [0.3, 0.27], [0.8, 0.98], [1.2, 1.08], [1.8, 0.76], [2.1, 0.28], [2.4, 0.07]], "moved_with_spin": false, "rise_in_the_cell's_pressure_from_start_to_top_GPa": 0.47, "estimated_change_at_a_relaxed_volume_eV": {"barrier": 0.0}}}], "run_times": ["r²SCAN relaxations and elastic bands in our DFT code, for a hop into a vacancy, 4 runs (107 atoms): 26 to 34 s each on one H200.", "searches for lower electronic states, and single points in r²SCAN, PBEsol and RPBE, in our DFT code, 5 runs (107 to 108 atoms): 27 to 96 s each on one H200.", "a search for paths on the learned potential PET-MAD-S 1.6, 4 runs (107 atoms): 74 to 704 s each on 4 vCPUs (AMD EPYC).", "r²SCAN relaxations and elastic bands in our DFT code, for a hop into a vacancy, 4 runs (107 atoms): 14 to 31 s each on one H100.", "searches for lower electronic states, and single points in r²SCAN, PBEsol and RPBE, in our DFT code, 10 runs (107 to 108 atoms): 28 to 109 s each on one H100.", "r²SCAN relaxations in our DFT code, of a guest on the host's site, 4 runs (108 atoms): 109 to 204 s each on 8 vCPUs (AMD EPYC 9755).", "r²SCAN relaxation of an element's crystal in our DFT code, 2 runs (1 atoms): 9 s each on 8 vCPUs (AMD EPYC).", "PBEsol relaxation of an element's crystal in our DFT code, 2 runs (1 atoms): 7 s each on 8 vCPUs (AMD EPYC).", "RPBE relaxation of an element's crystal in our DFT code, 2 runs (1 atoms): 6 s each on 8 vCPUs (AMD EPYC)."]}